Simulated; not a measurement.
{"formula": "Y2ZnGa2", "space_group": "C2/m", "property": "a calculation that gave no result", "of": {"calculation": "magnetocrystalline anisotropy", "settings": {"functional": "r2SCAN", "self-consistent": false}}, "method": {"name": "magnetocrystalline anisotropy, for the crystal as relaxed in r²SCAN", "program": "dft"}, "caution": "The crystal's structure or ground state is in some doubt; see the notes after the results.", "structure": {"cell": {"a": 10.671, "b": 4.348, "c": 10.444, "beta": 118.25}, "sites": [["Y", "4i", 0.0135, 0, 0.329], ["Y", "4i", 0.1845, 0, 0.0972], ["Zn", "4i", 0.2742, 0, 0.6526], ["Ga", "4i", 0.3611, 0, 0.4356], ["Ga", "4i", 0.4829, 0, 0.1165]], "relaxed_in": "r²SCAN", "starting_structure": "a calculated one from the Alexandria database"}, "ground_state": {"method": "r²SCAN", "program": "dft", "energy_above_hull_meV_per_atom": 23, "magnetic_order": "ferromagnetic", "kind_of_order_is_decided_in_this_method": false}, "notes_on_the_results": {"notes": ["The anisotropy is not settled, since the spins' response to spin–orbit coupling could not be solved.", "The remaining notes are on the crystal's structure and ground state.", "The magnetic order is undecided, since a rougher run with opposed spins, which are slight within the atomic spheres, ended near or below parallel spins and wasn't followed up. DFT often gives a metal weak moments that the real one lacks, so this one's may not be real."]}, "run_times": {"this_calculation": ["r²SCAN single point with force-theorem magnetic anisotropy, stopped by an error (10 atoms, 240 k-points, spin-polarised): 63 s on 16 vCPUs (AMD EPYC)."]}}